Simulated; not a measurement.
{"formula": "CS2", "space_group": "Cmce", "property": "refractive index and optical absorption", "method": {"name": "r²SCAN+rVV10 by independent particles, moved to HSE06's gap, without excitons, local fields, phonons or spin–orbit coupling", "program": "dft", "known_error": "In our tests on three crystals of molecules or rare-gas atoms the refractive index was 6 to 9% too high, partly because their relaxed cells are denser than the measured ones."}, "notes": ["Local fields, which are strong in a molecule or a molecular ion, would lower the index most along its bonds, and can halve the birefringence.", "The onsets rest on HSE06's gap, which is too narrow in such crystals, and leave out excitons, which lower a real edge and so take back much of that error, or reverse it. In our two tests, that gap lay 0.3 and 0.4 eV above the measured edge of absorption.", "Coordinates of k are in the reciprocal axes of the conventional cell.", "The remaining notes are on the crystal's structure and ground state.", "In a crystal of molecules, the gap in r²SCAN+rVV10 was typically 35 to 45% narrower than by G₀W₀ in our tests."], "values": {"refractive_index_at_long_wavelengths": 2.11, "electronic_permittivity": 4.44, "refractive_index_at_589_nm": 2.24, "refractive_index_at_589_nm_by_polarisation": {"along a": 1.69, "along b": 2.4, "along c": 2.55}, "birefringence_at_long_wavelengths": 0.706, "birefringence_at_589_nm": 0.864, "abbe_number": 11, "onset_of_direct_absorption_at_1_per_μm_eV": 3.92, "onset_above_band_gap_eV": 0.07, "onset_of_direct_absorption_at_10_per_μm_eV": 4.05, "direct_absorption_at_589_nm_per_μm": 0, "efficiency_of_an_ideal_solar_cell_0.5_μm_thick_by_direct_absorption_percent": 0.1}, "structure": {"cell": {"a": 6.128, "b": 5.362, "c": 9.218}, "sites": [["C", "4a", 0, 0, 0], ["S", "8f", 0, 0.1989, 0.1225]], "relaxed_in": "r²SCAN+rVV10", "starting_structure": "a calculated one from the Materials Project"}, "ground_state": {"method": "r²SCAN+rVV10", "program": "dft", "energy_above_hull_meV_per_atom": 309, "magnetic_order": "none"}, "notes_on_the_results": {"notes": ["Every transition is moved up by 0.68 eV, which makes the least direct gap 3.85 eV, as in HSE06. That is also its band gap.", "The transition across r²SCAN+rVV10's least direct gap, at the zone-boundary point k = (1, 0, 0), is weak: its Kane energy 2|p|²/m is 0.43 eV, as a mean over polarisations (1.3 along a, 0.00 along b and 0.00 along c). The first transition at that point whose mean Kane energy is 1 eV or more lies 0.25 eV higher.", "Some polarisation reaches 1 per μm at 3.85 eV, and at 4.05 eV all of them do, a spread of 0.21 eV. By axis, it is first reached at 3.85 eV along a, 4.05 eV along b and 3.97 eV along c.", "Up to 11 eV, the mean ε₂, smoothed by 0.1 eV, has peaks of 15 at 4.8 eV and 1.7 at 8.0 eV."]}, "run_times": {"this_property": ["HSE06 single point with band energies (6 atoms, 30 k-points, bands at 6 k-points): 5 s on 16 vCPUs (AMD EPYC).", "r²SCAN+rVV10 single point with independent-particle optics (6 atoms, 147 k-points, 45 bands, k·p interpolation between the k-points): 32 s on 4 vCPUs (Intel Xeon).", "r²SCAN+rVV10 single point with independent-particle optics (6 atoms, 147 k-points, 1 k-point for the optics, 13 empty bands): 18 s on 4 vCPUs (Intel Xeon).", "Together these used 4.7 vCPU-minutes."]}}